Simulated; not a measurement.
{"formula": "LaCuO2", "space_group": "P6_3/mmc", "property": "surface energy and band edges", "of": {"face": "(1 0 -1 0)", "termination": "CuO2, with 2 La at 1.11 Å beneath it as cut"}, "method": {"name": "r²SCAN on a slab, with HSE06 for the band edges that are marked so", "program": "dft", "known_error": "In our tests on ten faces, ionisation energies were on average 0.4 eV off in HSE06 and 0.8 in r²SCAN, and up to 1.1 and 1.7 too low (MgO), and seven faces' affinities 0.3 and 0.4 eV off on average, and up to 0.9 and 1.2; the surface energy is untested."}, "notes": ["The band edges are the crystal's own, and leave out the face's states in the gap.", "The cut breaks 9.2 La–O (2.45 Å) bonds per nm², for the two new faces together.", "The slab is bare and stoichiometric. A learned potential (PET-OMat) chose its cut and starting positions, from which r²SCAN relaxed it, with its middle held. A reconstruction may have been missed.", "The remaining notes are on the crystal's structure and ground state.", "r²SCAN binds monovalent Cu in oxides too weakly against divalent Cu and the metal, by about 0.1 eV for each Cu atom in our test against measurement. So it makes Cu₂O unstable against CuO and Cu, though the real one is stable.", "r²SCAN puts Cu's and Ag's filled d levels too high, so such a compound's gap is typically 0.8 to 1.5 eV too narrow, and can close."], "values": {"surface_energy_J_per_m2": 0.67, "ionisation_energy_eV": 4.88, "electron_affinity_eV": 2.13, "ionisation_energy_hse06_eV": 5.68, "electron_affinity_hse06_eV": 1.87, "gap_at_face_eV": 2.36, "filled_surface_states_above_valence_top_eV": 0.39, "tensile_surface_stress_averaged_over_directions_N_per_m": 0.2, "outer_atoms_move_out_from_slab_middle_A": {"Cu": -0.22, "O": -0.22}}, "structure": {"cell": {"a": 3.851, "c": 11.267}, "sites": [["La", "2a", 0, 0, 0], ["Cu", "2c", "1/3", "2/3", 0.25], ["O", "4f", "1/3", "2/3", 0.0907]], "relaxed_in": "r²SCAN", "starting_structure": "a calculated one from the Open Quantum Materials Database", "slab": {"atoms": 48, "thickness_A": 20.0, "surface_cell": {"a": 3.85, "b": 11.27, "gamma": 90.0}}}, "ground_state": {"method": "r²SCAN", "program": "dft", "energy_above_hull_meV_per_atom": 19, "magnetic_order": "none"}, "run_times": {"this_property": ["The learned potential PET-OMat, first guess at the structure, which DFT may not use (8 atoms): 10 s on 4 vCPUs (AMD EPYC).", "The learned potential PET-OMat, screening and relaxations of candidate slabs, 3 runs (at most 128 atoms): from 1.7 min (1 face) to 11 min (13 faces) on 16 vCPUs (AMD EPYC), summing to 16 min.", "r²SCAN relaxation in a fixed cell, 6 runs (cell with vacuum): from 21 s (32 atoms, 10 k-points, 5 steps) to 98 s (96 atoms, 6 k-points, 5 steps) on 16 vCPUs (AMD EPYC), summing to 5.2 min.", "r²SCAN single point, 5 runs: from 11 s (8 atoms, 96 k-points) to 54 s (32 atoms, 12 k-points, cell with vacuum) on 4 vCPUs (AMD EPYC), summing to 2.1 min.", "r²SCAN single point, 7 runs (cell with vacuum): from 15 s (64 atoms, 2 k-points) to 59 s (96 atoms, 6 k-points) on 16 vCPUs (AMD EPYC), summing to 4.3 min.", "r²SCAN single point with band energies, 3 runs (cell with vacuum): from 59 s (48 atoms, 12 k-points, bands at 21 k-points) to 3.2 min (96 atoms, 6 k-points, bands at 17 k-points) on 16 vCPUs (AMD EPYC), summing to 6.7 min.", "r²SCAN single point with band energies, 2 runs (8 atoms, bands at 1 k-point): 5 s (54 k-points) and 6 s (72 k-points) on 4 vCPUs (AMD EPYC).", "HSE06 single point with band energies (8 atoms, 72 k-points, bands at 2 k-points): 12 s on 16 vCPUs (AMD EPYC).", "HSE06 single point, 3 runs (cell with vacuum): from 80 s (32 atoms, 8 k-points) to 3.1 min (64 atoms, 4 k-points) on 16 vCPUs (AMD EPYC), summing to 6.2 min.", "Together these used 10 vCPU-hours.", "These runs were for 3 cuts of its faces together."]}}